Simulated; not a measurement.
{"material": "Ag(111) on Sr-ended SrZrO₃(010) (orthorhombic perovskite structure)", "family": "metal films on oxides and halides", "design": {"metal": "Ag(111)", "substrate": "SrZrO3(010):Sr"}, "interface": "Ag(111) on Sr-ended SrZrO₃(010) (orthorhombic perovskite structure)", "metal_structure": "fcc", "model": "A clean film on a clean face, at 0 K. It is strained to a common cell with at least six of its atoms to a layer, and never to a smaller one or a multiple of that, even where the two lattices match, so it usually meets the face at many different sites. The work of adhesion is the work to part them, or twice the metal's surface energy if that is less. The contact angle follows from it by the Young–Dupré equation.", "method": "r²SCAN+rVV10 with PAW at 450 eV, in the DFT code. The learned potential PET-MAD searched for the face's reconstruction and the film's placing, and DFT relaxed the lowest that it found, with the ceramic's lower half held and the film's outer layers rigid. There is no dipole correction. Each material's crystal and surface energy, and an insulator's band edges, were calculated once beforehand, and aren't among this design's timed runs.", "check_against_measurements": {"summary": "The work of adhesion was compared with published wetting, mostly read at second hand (Harding 1970, Ogino 1973, Li 1992, Gladkikh 2015, and others). Nearly all is of liquid drops, whose works were divided by 0.78, the median ratio of the liquids' measured tensions to the calculated surface energies. On 46 pairs, changes were 0.73 J/m² off, against 0.84 for predicting none, but changes of substrate alone were no better than predicting none, and Fe, Co and Ni on silica came out about 1 J/m² too low. So the least change is supported only for a change of metal. A single contact angle, fitted to all pairs, does better, at 0.60. Pairs that reacted in the laboratory were left out, though some are allowed here, such as Ti on MgO. The angle was not scored, and the height and the barrier are unchecked. Three pairs that were found later, on Y₂O₃ and BaTiO₃, were missed by 0.4 to 0.6 J/m², and leave those figures nearly as they are. Only 16 of the listed crystals were compared, so the rest are unchecked, as are films of Sb, Bi and compounds.", "properties": {"work of adhesion": {"bar": "missed, with an error in a change of 0.73 J/m² where at most 0.45 was allowed, and 73% of signs right where 80% were needed", "least_change_taken_as_resolved": "0.8 J/m²"}}, "failed": {"a work of adhesion's change between two substrates": "an error in a change of 0.68 J/m², against a bar of 0.45 and 0.60 for predicting no change"}}, "warnings": ["This face's ending names its highest atoms, or an ionic crystal's highest cation, which needn't make up its whole outer plane."], "work_of_adhesion_J_per_m2": 0.71, "work_to_part_J_per_m2": 0.71, "work_to_part_before_sides_relax_J_per_m2": 0.82, "work_to_part_by_PET_MAD_J_per_m2": 0.48, "given_back_as_sides_relax_J_per_m2": {"film": 0.08, "ceramic": 0.03}, "contact_angle_degrees": 115, "metal_surface_energy_J_per_m2": 1.24, "ceramic_surface_energy_mean_of_both_faces_J_per_m2": 1.45, "first_layer_above_highest_ceramic_atom_angstrom": 2.68, "first_layer_to_nearest_ceramic_atom": {"Ag–Sr": {"least_angstrom": 3.11, "mean_angstrom": 3.33, "film_atoms": 14, "film_atoms_near_the_least": 12, "near_means_within_angstrom": 0.35}, "Ag–O": {"least_angstrom": 2.45, "mean_angstrom": 3.19, "film_atoms": 14, "film_atoms_near_the_least": 4, "near_means_within_angstrom": 0.35}, "Ag–Zr": {"least_angstrom": 4.45, "mean_angstrom": 4.98, "film_atoms": 14, "film_atoms_near_the_least": 4, "near_means_within_angstrom": 0.35}}, "in_the_top_angstrom_of_a_cell_of_the_bare_face": "2 O and 2 Sr", "area_angstrom2": 100.9, "film_principal_strains": [0.0434, -0.0393], "angle_as_laid_between_film_shortest_in_plane_bond_and_face_shortest_repeat_degrees": 0.0, "k_mesh": [5, 2, 1], "electron_barrier_with_HSE06_edges_eV": 2.62, "ceramic_HSE06_gap_on_its_mesh_eV": 5.34, "barrier_range_over_the_middle_atoms_eV": 0.55, "barrier_definition": "The bulk's HSE06 conduction edge, lined up on the electrostatic potential at the slab's middle atoms, less the slab's r²SCAN+rVV10 Fermi level. The range is the span of those atoms' line-ups. That span is between single sites of a thin, relaxed slab, and isn't the mean's error. In 173 test designs the innermost atoms alone moved the mean by at most about 0.25 eV.", "bulk_HSE06_and_r2SCAN_edges_seconds_on_16_CPUs": 61, "crystals": ["SrZrO₃ is indexed in Pnma, with a = 5.824 Å, b = 8.187 Å, c = 5.776 Å, as DFT relaxed it. It started from the Crystallography Open Database's entry 1528398, which PET-MAD relaxed first."], "structure_relaxed_by_PET_MAD": {"cell_angstrom": [[5.776, 0.0, 0.0], [0.0, 17.473, 0.0], [0.0, 0.0, 27.376]], "elements": ["Sr", "Sr", "Sr", "Sr", "Sr", "Sr", "O", "O", "O", "O", "O", "O", "O", "O", "O", "O", "O", "O", "Zr", "Zr", "Zr", "Zr", "Zr", "Zr", "O", "O", "O", "O", "O", "O", "Sr", "Sr", "Sr", "Sr", "Sr", "Sr", "O", "O", "O", "O", "O", "O", "O", "O", "O", "O", "O", "O", "Zr", "Zr", "Zr", "Zr", "Zr", "Zr", "O", "O", "O", "O", "O", "O", "Ag", "Ag", "Ag", "Ag", "Ag", "Ag", "Ag", "Ag", "Ag", "Ag", "Ag", "Ag", "Ag", "Ag", "Ag", "Ag", "Ag", "Ag", "Ag", "Ag", "Ag", "Ag", "Ag", "Ag", "Ag", "Ag", "Ag", "Ag", "Ag", "Ag", "Ag", "Ag", "Ag", "Ag", "Ag", "Ag", "Ag", "Ag", "Ag", "Ag", "Ag", "Ag", "Ag", "Ag", "Ag", "Ag", "Ag", "Ag", "Ag", "Ag", "Ag", "Ag", "Ag", "Ag", "Ag", "Ag"], "positions_angstrom": [[2.955, 17.252, 11.759], [2.946, 5.648, 11.735], [2.954, 11.41, 11.768], [5.706, 14.329, 11.771], [5.711, 2.693, 11.76], [5.725, 8.52, 11.717], [3.297, 14.726, 11.844], [3.28, 3.118, 11.87], [3.287, 8.845, 11.86], [5.404, 11.723, 11.882], [5.36, 0.187, 11.844], [5.386, 5.989, 11.865], [1.698, 12.846, 10.137], [1.703, 1.208, 10.129], [1.686, 7.035, 10.102], [1.181, 15.76, 10.131], [1.182, 4.115, 10.113], [1.209, 9.944, 10.105], [2.884, 14.548, 9.879], [2.886, 2.901, 9.875], [2.891, 8.717, 9.86], [-0.002, 17.458, 9.874], [-0.002, 5.802, 9.863], [0.01, 11.631, 9.868], [4.08, 16.271, 9.532], [4.072, 4.633, 9.54], [4.092, 10.436, 9.546], [4.588, 13.346, 9.565], [4.581, 1.723, 9.544], [4.581, 7.527, 9.532], [2.927, 11.829, 7.75], [2.927, 0.181, 7.75], [2.927, 6.005, 7.75], [5.737, 14.741, 7.75], [5.737, 3.093, 7.75], [5.737, 8.917, 7.75], [2.453, 14.451, 7.75], [2.453, 2.802, 7.75], [2.453, 8.626, 7.75], [0.435, 17.363, 7.75], [0.435, 5.714, 7.75], [0.435, 11.539, 7.75], [4.432, 13.195, 6.087], [4.432, 1.547, 6.087], [4.432, 7.371, 6.087], [4.231, 16.108, 6.086], [4.231, 4.459, 6.086], [4.231, 10.283, 6.086], [0.062, 0.031, 5.811], [0.062, 5.855, 5.811], [0.062, 11.68, 5.811], [2.826, 14.592, 5.811], [2.826, 2.943, 5.811], [2.826, 8.767, 5.811], [1.296, 15.87, 5.501], [1.296, 4.221, 5.501], [1.296, 10.045, 5.501], [1.592, 12.957, 5.5], [1.592, 1.309, 5.5], [1.592, 7.133, 5.5], [0.554, 3.554, 14.868], [3.394, 3.506, 14.479], [2.195, 6.039, 14.871], [0.917, 8.56, 14.837], [5.123, 6.048, 14.451], [3.749, 8.546, 14.495], [2.609, 11.04, 14.94], [1.374, 13.529, 14.823], [5.531, 11.088, 14.399], [4.244, 13.524, 14.833], [3.008, 16.005, 14.819], [1.776, 1.043, 14.815], [5.924, 16.026, 14.8], [4.684, 1.031, 14.743], [0.272, 1.934, 17.183], [3.191, 1.966, 17.107], [1.937, 4.424, 17.188], [0.658, 6.903, 17.147], [4.774, 4.455, 17.041], [3.617, 6.965, 17.085], [2.312, 9.386, 17.196], [1.039, 11.878, 17.145], [5.166, 9.441, 17.022], [3.989, 11.924, 17.192], [2.744, 14.404, 17.196], [1.524, 16.913, 17.184], [5.637, 14.417, 17.176], [4.407, 16.921, 17.16], [0.03, 0.283, 19.523], [2.918, 0.283, 19.523], [1.681, 2.779, 19.523], [0.443, 5.275, 19.523], [4.569, 2.779, 19.523], [3.331, 5.275, 19.523], [2.093, 7.771, 19.523], [0.856, 10.267, 19.523], [4.981, 7.771, 19.523], [3.744, 10.267, 19.523], [2.506, 12.763, 19.523], [1.268, 15.259, 19.523], [5.394, 12.763, 19.523], [4.156, 15.259, 19.523], [0.305, 3.611, 21.876], [3.193, 3.611, 21.876], [1.956, 6.107, 21.876], [0.718, 8.603, 21.876], [4.844, 6.107, 21.876], [3.606, 8.603, 21.876], [2.368, 11.099, 21.876], [1.13, 13.595, 21.876], [5.256, 11.099, 21.876], [4.019, 13.595, 21.876], [2.781, 16.092, 21.876], [1.543, 1.115, 21.876], [5.669, 16.092, 21.876], [4.431, 1.115, 21.876]]}, "structure_relaxed_by_DFT": {"cell_angstrom": [[5.776, 0.0, 0.0], [0.0, 17.473, 0.0], [0.0, 0.0, 27.376]], "elements": ["Sr", "Sr", "Sr", "Sr", "Sr", "Sr", "O", "O", "O", "O", "O", "O", "O", "O", "O", "O", "O", "O", "Zr", "Zr", "Zr", "Zr", "Zr", "Zr", "O", "O", "O", "O", "O", "O", "Sr", "Sr", "Sr", "Sr", "Sr", "Sr", "O", "O", "O", "O", "O", "O", "O", "O", "O", "O", "O", "O", "Zr", "Zr", "Zr", "Zr", "Zr", "Zr", "O", "O", "O", "O", "O", "O", "Ag", "Ag", "Ag", "Ag", "Ag", "Ag", "Ag", "Ag", "Ag", "Ag", "Ag", "Ag", "Ag", "Ag", "Ag", "Ag", "Ag", "Ag", "Ag", "Ag", "Ag", "Ag", "Ag", "Ag", "Ag", "Ag", "Ag", "Ag", "Ag", "Ag", "Ag", "Ag", "Ag", "Ag", "Ag", "Ag", "Ag", "Ag", "Ag", "Ag", "Ag", "Ag", "Ag", "Ag", "Ag", "Ag", "Ag", "Ag", "Ag", "Ag", "Ag", "Ag", "Ag", "Ag", "Ag", "Ag"], "positions_angstrom": [[2.958, 17.252, 11.699], [2.947, 5.653, 11.668], [2.958, 11.437, 11.691], [5.711, 14.343, 11.702], [5.718, 2.696, 11.7], [5.73, 8.538, 11.655], [3.289, 14.699, 11.841], [3.28, 3.113, 11.866], [3.289, 8.832, 11.863], [5.411, 11.702, 11.877], [5.373, 0.168, 11.847], [5.385, 5.985, 11.861], [1.674, 12.867, 10.118], [1.687, 1.224, 10.119], [1.665, 7.056, 10.09], [1.203, 15.778, 10.117], [1.204, 4.134, 10.106], [1.236, 9.965, 10.094], [2.883, 14.548, 9.858], [2.885, 2.9, 9.85], [2.891, 8.718, 9.84], [0.004, 17.458, 9.857], [0.002, 5.803, 9.842], [0.015, 11.63, 9.842], [4.1, 16.253, 9.54], [4.093, 4.613, 9.539], [4.115, 10.414, 9.547], [4.566, 13.322, 9.567], [4.567, 1.704, 9.55], [4.562, 7.508, 9.533], [2.927, 11.829, 7.75], [2.927, 0.181, 7.75], [2.927, 6.005, 7.75], [5.737, 14.741, 7.75], [5.737, 3.093, 7.75], [5.737, 8.917, 7.75], [2.453, 14.451, 7.75], [2.453, 2.802, 7.75], [2.453, 8.626, 7.75], [0.435, 17.363, 7.75], [0.435, 5.714, 7.75], [0.435, 11.539, 7.75], [4.432, 13.195, 6.087], [4.432, 1.547, 6.087], [4.432, 7.371, 6.087], [4.231, 16.108, 6.086], [4.231, 4.459, 6.086], [4.231, 10.283, 6.086], [0.062, 0.031, 5.811], [0.062, 5.855, 5.811], [0.062, 11.68, 5.811], [2.826, 14.592, 5.811], [2.826, 2.943, 5.811], [2.826, 8.767, 5.811], [1.296, 15.87, 5.501], [1.296, 4.221, 5.501], [1.296, 10.045, 5.501], [1.592, 12.957, 5.5], [1.592, 1.309, 5.5], [1.592, 7.133, 5.5], [0.528, 3.562, 14.702], [3.366, 3.493, 14.322], [2.168, 6.034, 14.71], [0.895, 8.564, 14.685], [5.107, 6.065, 14.317], [3.713, 8.553, 14.316], [2.555, 11.038, 14.754], [1.329, 13.537, 14.646], [5.487, 11.097, 14.248], [4.188, 13.534, 14.613], [2.963, 16.003, 14.648], [1.733, 1.04, 14.632], [5.877, 16.034, 14.607], [4.648, 1.027, 14.552], [0.237, 1.92, 16.944], [3.16, 1.96, 16.878], [1.912, 4.412, 16.962], [0.633, 6.895, 16.927], [4.74, 4.452, 16.827], [3.602, 6.971, 16.853], [2.301, 9.383, 16.967], [1.016, 11.875, 16.923], [5.139, 9.442, 16.804], [3.975, 11.922, 16.934], [2.72, 14.395, 16.964], [1.486, 16.9, 16.951], [5.602, 14.408, 16.927], [4.376, 16.915, 16.926], [0.021, 0.267, 19.244], [2.909, 0.267, 19.244], [1.672, 2.763, 19.244], [0.434, 5.259, 19.244], [4.56, 2.763, 19.244], [3.322, 5.259, 19.244], [2.084, 7.755, 19.244], [0.846, 10.252, 19.244], [4.972, 7.755, 19.244], [3.734, 10.252, 19.244], [2.497, 12.748, 19.244], [1.259, 15.244, 19.244], [5.385, 12.748, 19.244], [4.147, 15.244, 19.244], [0.296, 3.595, 21.597], [3.184, 3.595, 21.597], [1.946, 6.091, 21.597], [0.709, 8.587, 21.597], [4.835, 6.091, 21.597], [3.597, 8.587, 21.597], [2.359, 11.084, 21.597], [1.121, 13.58, 21.597], [5.247, 11.084, 21.597], [4.009, 13.58, 21.597], [2.772, 16.076, 21.597], [1.534, 1.099, 21.597], [5.66, 16.076, 21.597], [4.422, 1.099, 21.597]]}, "run_times": ["search of a film's placings with PET-MAD (116 atoms): 141 s on 16 vCPUs (AMD EPYC).", "r²SCAN+rVV10 relaxation of a slab, 5 runs (56 to 116 atoms): 51 to 770 s each on 16 vCPUs (AMD EPYC, Intel Xeon).", "r²SCAN+rVV10 levels of a slab (116 atoms): 140 s on 16 vCPUs (AMD EPYC)."]}